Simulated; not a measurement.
{"formula": "C8H24FeGe4N2S10", "space_group": "I-4", "property": "refractive index and optical absorption", "method": {"name": "r²SCAN+rVV10 by independent particles, moved to HSE06's gap, without excitons, local fields, phonons or spin–orbit coupling", "program": "dft", "known_error": "We have no test on magnets, and in our tests on 54 other crystals with direct gaps over 1.2 eV, it missed the refractive index measured below the gap by 3% on average."}, "notes": ["HSE06 can open a false gap in a magnetic chalcogenide, pnictide or intermetallic compound of V, Cr, Fe, Co or Ni that is really a metal, or make a real gap far too wide: in one of our tests three times the measured one.", "The onsets share the error of HSE06's gap. In our tests on 44 magnetic insulators of 3d metals, HSE06 missed the measured gap, mostly an edge of absorption, by 0.7 eV on average, and was usually too wide.", "The remaining notes are on the crystal's structure and ground state.", "Without a U, the gap in r²SCAN+rVV10 of a compound with moments on an open d shell can be several times too narrow.", "r²SCAN+rVV10 can choose the wrong magnetic order, or give one to a crystal that really has none."], "caution": "Some of these results are doubtful; see the notes after them.", "structure": {"cell": {"a": 9.368, "c": 14.181}, "sites": [["N", "2a", 0, 0, 0], ["N", "2c", 0, 0.5, 0.25], ["H", "8g", -0.0265, 0.151, 0.1058], ["H", "8g", 0.0702, 0.8539, 0.8966], ["H", "8g", 0.0628, 0.6414, 0.1445], ["H", "8g", 0.1014, 0.6244, 0.3536], ["H", "8g", 0.0501, 0.283, 0.2343], ["H", "8g", 0.2003, 0.9001, 0.9838], ["Fe", "2b", 0, 0, 0.5], ["Ge", "8g", 0.0684, 0.6797, 0.6603], ["C", "8g", 0.0306, 0.3748, 0.1889], ["C", "8g", 0.06, 0.1146, 0.0609], ["S", "4f", 0, 0.5, 0.5653], ["S", "8g", 0.1152, 0.2461, 0.7479], ["S", "8g", 0.146, 0.1592, 0.421]], "relaxed_in": "r²SCAN+rVV10", "starting_structure": "a calculated one from the Materials Project"}, "values": {"refractive_index_at_long_wavelengths": 1.94, "electronic_permittivity": 3.76, "refractive_index_at_589_nm": 2.0, "refractive_index_at_589_nm_by_polarisation": {"across c": 2.01, "along c": 1.97}, "birefringence_at_long_wavelengths": 0.027, "birefringence_at_589_nm": 0.034, "abbe_number": 20, "onset_of_direct_absorption_at_1_per_μm_eV": 3.2, "onset_above_band_gap_eV": 0.16, "onset_of_direct_absorption_at_10_per_μm_eV": 3.33, "direct_absorption_at_589_nm_per_μm": 0, "efficiency_of_an_ideal_solar_cell_0.5_μm_thick_by_direct_absorption_percent": 2.0}, "ground_state": {"method": "r²SCAN+rVV10", "program": "dft", "energy_above_hull_meV_per_atom": 60, "magnetic_order": "antiferromagnetic"}, "notes_on_the_results": {"notes": ["Every transition is moved up by 2.03 eV, which makes the least direct gap 3.12 eV, as in HSE06. The band gap in HSE06 is 3.04 eV, and without phonons nothing is absorbed between the two.", "The transition across r²SCAN+rVV10's least direct gap is forbidden or nearly so: its Kane energy 2|p|²/m is under 0.01 eV. The first transition at that point whose mean Kane energy is 1 eV or more lies 2.13 eV higher.", "The polarisations' onsets lie close together: their spread, from where one reaches 1 per μm to where all do, is 0.05 eV.", "Up to 10 eV, the mean ε₂, smoothed, has 6 peaks, of which the lowest in energy and the most prominent are 0.72 at 3.3 eV, 5.1 at 7.4 eV, 6.3 at 8.8 eV and 6.4 at 9.6 eV.", "Sunlight (AM1.5G) offers 1.6 mA/cm² above the band gap of 3.04 eV, of which a film 500 nm thick on a mirror, with no reflection at its front, absorbs 0.8 by direct transitions. With only the radiative loss of a perfect absorber with that gap, a film's efficiency would be 2.0%. That is as uncertain as the absorption near the edge.", "The shift exceeds the gap that it corrects, so the strength of the absorption near the edge is uncertain. Where that absorption is strong, the index is uncertain too, even at long wavelengths. In a magnet one shift for all transitions is crude, and those within an ion's own shell, which colour many such crystals, are missing.", "The remaining notes are on the crystal's structure and ground state.", "The spins lie 9.4 Å or more apart and hardly couple, so they would be paramagnetic at all but the lowest temperatures."]}, "run_times": {"this_property": ["HSE06 single point with band energies (98 atoms, 4 k-points, bands at 3 k-points, spin-polarised): 84 s on 32 vCPUs (AMD EPYC).", "r²SCAN+rVV10 single point with independent-particle optics, 2 runs (98 atoms, 32 k-points, spin-polarised): 3.3 min (1 k-point for the optics, 131 empty bands) and 65 min (283 empty bands) on 16 vCPUs (AMD EPYC).", "Together these used 19 vCPU-hours."]}}